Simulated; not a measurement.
{"formula": "Sn", "space_group": "Fd-3m", "property": "barrier to an atom's migration", "of": {"atom": "Sn", "mechanism": "interstitial", "path": "the easiest"}, "method": {"name": "r²SCAN in a supercell, on paths from nudged elastic bands in the learned potential PET-MAD", "program": "The DFT code, with UPET 0.3.1 and ASE 3.30 for the paths"}, "notes": ["The barrier is the least energy, above the lowest form of one isolated interstitial, at which the hops that were found join into an endless path. The energy to make the interstitial, its binding to other defects, and zero-point motion are left out.", "The potential's own values, the hops' lengths and the size corrections come from structures that the learned potential PET-MAD relaxed and DFT didn't. The potential was trained on r²SCAN.", "Each energy has its own size correction, for the strain between the defect and its periodic copies, which the potential finds in a cell of 324 atoms.", "The atoms may move in turn, so at the saddle the one that moves farthest needn't be in the bottleneck.", "The search follows a limited number of forms and hops, and can miss a lower path.", "Fixed settings of the search for hops, unless a run says otherwise: BFGS relaxes the defect's forms to 0.015 eV/Å or for 150 steps, whichever comes first. A band starts with 5 to 9 images between its ends, and has springs of 1 eV/Å² and the improved tangent. FIRE moves it to 0.3 eV/Å or for 25 steps, and then, with its top image climbing and looser limits for the others, to 0.04 eV/Å or for 80 steps. A band that passes a resting place is split there. A top image that hasn't settled is then moved on its own, by BFGS. A hop is given up if its ends relax to other places, if over 0.12 eV/Å is left on its top image, or if an atom jumps over 2.2 Å between images. In a larger cell BFGS relaxes each form and saddle to 0.01 eV/Å or for 110 steps, with a saddle kept from moving along its band. Any band still running 120 minutes into the search is stopped, and so is any relaxation at 180 minutes.", "Fixed settings of DFT's correction of a hop: it takes up to 10 quasi-Newton steps, which start from the potential's force constants and move no atom over 0.2 Å. They end once the next is predicted to change the energy by under 0.02 eV, or 0.06 after the last that is allowed, and that change is added. A saddle whose first forces reach 0.15 eV/Å (rms) is also tested by a step off it.", "The values leave out spin–orbit coupling."], "caution": "Some of these results are doubtful; see the notes after them.", "structure": {"origin_choice": 2, "cell": {"a": 6.566}, "sites": [["Sn", "8a", 0.125, 0.125, 0.125]], "relaxed_in": "r²SCAN", "starting_structure": "a measured one from the Crystallography Open Database"}, "values": {"barrier_eV": 0.43, "path_crosses_the_crystal": "in all three directions", "hops_calculated_in_DFT": [{"between": "two like interstitial sites", "atoms_move_by_Å": [2.84, 2.82], "saddle_above_the_lowest_form_eV": 0.43}], "neighbours_of_the_atom_that_moves_farthest": {"at_the_limiting_saddle": "4 Sn at 2.80 to 2.95 Å", "nearest_other_atom_there": "Sn at 3.67 Å", "nearest_Sn_when_it_is_on_its_lattice_site": "4 at 2.84 Å"}, "size_correction_in_the_barrier_eV": -0.01, "by_the_learned_potential_alone": {"barrier_eV": 0.6, "energies_along_the_limiting_hop_without_size_correction_eV": [0.0, 0.09, 0.41, 0.61, 0.51, 0.6, 0.41, 0.09, 0.0], "limiting_hop_bows_by_Å": 0.0}}, "ground_state": {"method": "r²SCAN", "program": "dft", "energy_above_hull_meV_per_atom": 0, "magnetic_order": "none"}, "notes_on_the_results": {"notes": ["The supercell has 54 atoms and repeats every 13.9 Å, with the crystal's lattice held. The interstitial is neutral, since the crystal comes out as a metal. If the real one has a gap, its interstitial may be charged, and have another barrier.", "As the potential relaxes it, without DFT, the interstitial is at (0.12, 0.12, 0.62), with 10 Sn at 3.01 to 3.36 Å.", "For the interstitial, DFT's energy is that of a structure which the potential relaxed and DFT didn't, since DFT's forces on it were already small.", "In the potential, and before any correction for the cell's size, the limiting hop has a resting place on the way, 0.09 eV below the saddle.", "On the potential's interstitial and saddle, r²SCAN found forces of 0.05 eV/Å (rms). Relaxing the saddle in r²SCAN moved atoms by up to 0.20 Å. That took 1 step for the saddle.", "In the supercell the potential has 0.61 eV for the saddle that limits its own easiest path, and on the same structures, with no atom moved, a second potential, PET-OMat, has 0.27 eV.", "The remaining notes are on the crystal's structure and ground state.", "The ground state's bands, in r²SCAN, touch or overlap only slightly, and that functional can close a real gap."]}, "run_times": {"this_property": ["The learned potential PET-MAD, relaxations and nudged elastic bands for an interstitial's hops (55 atoms, at least 2 paths, minima and saddles relaxed again with 325 atoms): 97 s on 16 vCPUs (AMD EPYC).", "The learned potential PET-MAD, finite-difference Hessian to precondition DFT's steps, 2 runs (55 atoms): 52 to 53 s each on 4 vCPUs (AMD EPYC).", "r²SCAN single point, 3 runs (55 atoms, 3×3×3 k-mesh): 2.7 to 4.4 min each on 16 vCPUs, summing to 11 min.", "Together these used 3.6 vCPU-hours."]}}